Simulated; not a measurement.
{"material": "amorphous Ta₂O₅", "defect": "Ga in place of Ta", "method": "These results are calculated by density functional theory, in the hybrid HSE06 unless a key names another functional. The film is modelled by 6 periodic cells, with no surface, which were chosen from 8 for a low energy and a wide gap. First the learned potential PET-MAD-S 1.6 quenched them from the melt at about 70 K/ps, with springs to keep hot anions from pairing. r²SCAN then aged each by keeping whichever of over 100 local disturbances lowered it, and r²SCAN+rVV10 relaxed it to zero stress. Plain r²SCAN then relaxed its atoms once more. Each site is a random Ta atom of a cell. The film only relaxes about the defect, and isn't melted or annealed with it, so an impurity that was there during growth may be bonded otherwise. Our plane-wave PAW DFT code relaxed each charge at fixed volume and spin, first in r²SCAN (500 eV) from distorted starts and from the neighbouring charges' structures, and then in HSE06 (450 eV) from the best of those, at Γ. Spin–orbit coupling and zero-point motion are left out. Charged cells have Kumagai and Oba's correction, and vertical levels that of Gake et al., both in our own code, with the film's dielectric constants from perturbation theory in r²SCAN, at Γ in one to three of its cells.", "known_error": "In our tests, mostly on vacancies, H and main-group guests in oxides and nitrides, a site's thermodynamic level in HSE06 moved by 0.05 eV in VASP at the same structures (root mean square), by 0.2 in a cell four times as large, and by 0.2 with 60% more starts, which moved a mean of six sites by 0.1. Most hardly moved, and a few by 1 eV or more. Those starts moved HSE06's vertical levels by 0.4 eV, and formation energies in both HSE06 and r²SCAN by 0.2, apart from two sites in Si₃N₄. Where we compared them, HSE06's gaps of such cells lay from about 1.5 eV under measured ones (SiO₂ and AlN) to about 1 over (Nb₂O₅), so whether a level near an edge is in a real film's gap isn't settled.", "check_against_measurements": "In HSE06, eleven vertical levels in amorphous oxides were 0.9 eV from measured absorption, photoemission and detrapping energies (root mean square), which misses our bar of 0.6, though an absorption also has the attraction that these leave out. The error in a change was 1.2 eV, against 2.1 for predicting none. HSE06's thermodynamic levels in two silicate glasses failed against redox potentials in melts: under 80% of pairs were in order, and changes were worse than predicting none. A melt compensates each charge and these cells don't, and the errors follow the defect's charge, by about 1 eV for each unit.", "definitions": "A level is the Fermi level at which two relaxed charges are equal in energy, whatever barrier lies between them. A vertical level keeps the atoms of its first charge, and has no attraction between electron and hole. Each method's edges are its own highest filled and lowest empty levels of the same cell with nothing added. They can be tail states, and they and the film's own traps can lie on the miscoordinated atoms that a fast quench leaves. U is the level at which a charge gains an electron less that at which it loses one. It is given only at sites where every carrier is on or beside the defect, and the spin on the Ga changes in both steps with no bond between anions made or broken, so its mean needn't be the difference of the mean levels. A carrier counts as spread if under about half of it lies in a sphere of 15 atoms' volume. So small a cell can't hold a shallow, hydrogen-like state. A state with no unpaired electron is spin-restricted. Each method has its own state of each charge, which is the lowest that it found, except that one with a spread carrier has to be 0.7 eV lower to count, and one with a carrier trapped elsewhere 0.5 eV. Charges that weren't tried can be lower, as the film itself can trap further carriers. A bond is any contact within 0.45 Å of the covalent radii's sum that no third atom bridges at over 80°. Formation energies have the Fermi level at the method's own valence edge, and exchange atoms with α-Ga and bcc Ta. They leave out what the glass itself gained, where undoing the defect shows a gain. If the Ga held all the change, its formal valence would be the charge plus 5. An atom's spin or share is that in its Voronoi cell.", "charges_tried": ["0", "−1", "−2", "−3", "−4"], "site": "5 of 6", "place_angstrom": [7.61, 0.88, 2.38], "bonds_of_the_Ta_that_was_there_in_r2scan": "O at 1.88, O at 1.95, O at 1.97, O at 2.07, O at 2.13, O at 2.19, O at 2.30 Å", "the_host_cells_atoms_by_number_of_bonds_in_r2scan": {"O": {"2": 46, "3": 28, "4": 1}, "Ta": {"5": 4, "6": 22, "7": 4}}, "structure_before_relaxing_made_from_the_r2scan_host": {"lattice_angstrom": [[11.188, -0.169, 0.145], [-0.169, 11.082, -0.002], [0.145, -0.003, 11.201]], "positions_angstrom": {"O1": [6.1, 0.51, 3.44], "O2": [3.11, 2.19, 7.35], "O3": [4.38, 4.87, 0.02], "O4": [6.13, 5.09, 5.58], "O5": [0.82, 10.47, 2.0], "O6": [4.6, 9.61, 4.82], "O7": [9.09, 10.78, 1.97], "O8": [0.57, 0.98, 8.39], "O9": [0.73, 4.13, 7.54], "O10": [9.71, 7.68, 3.4], "O11": [3.5, 2.63, 1.59], "O12": [9.59, 8.35, 9.29], "O13": [4.01, 9.97, 1.25], "O14": [8.76, 10.92, 9.41], "O15": [4.6, 9.09, 10.07], "O16": [3.33, 5.51, 2.93], "O17": [3.1, 0.1, 9.02], "O18": [5.71, 1.5, 1.23], "O19": [4.59, 2.23, 10.13], "O20": [6.05, 4.83, 8.09], "O21": [6.39, 0.8, 9.21], "O22": [9.71, 0.14, 6.88], "O23": [9.81, 6.3, 5.38], "O24": [10.11, 3.0, 6.06], "O25": [3.86, 6.84, 5.2], "O26": [0.37, 4.98, 4.87], "O27": [10.15, 3.55, 3.37], "O28": [6.95, 10.17, 12.5], "O29": [2.79, 3.98, 9.33], "O30": [-0.03, 6.55, 7.56], "O31": [8.14, 2.35, 8.05], "O32": [9.14, 8.61, 0.85], "O33": [0.93, 9.66, 8.52], "O34": [7.57, 3.11, 5.21], "O35": [7.09, 9.66, 7.77], "O36": [0.01, 6.6, 10.35], "O37": [0.49, 1.55, 3.14], "O38": [0.89, 6.17, 2.88], "O39": [8.79, 1.08, 3.94], "O40": [1.52, 7.44, 5.15], "O41": [5.89, 5.18, 2.36], "O42": [2.36, 9.25, 3.44], "O43": [8.45, 7.59, 7.0], "O44": [1.82, 1.86, 10.88], "O45": [2.09, 7.64, 9.39], "O46": [1.74, 10.23, 5.74], "O47": [2.69, 7.3, 1.06], "O48": [7.92, 6.28, 9.79], "O49": [4.79, 10.83, 7.16], "O50": [7.19, 0.45, 6.14], "O51": [6.9, 3.79, 10.48], "O52": [0.43, 8.21, 1.3], "O53": [1.65, 4.66, 0.56], "O54": [2.71, 4.32, 5.5], "O55": [5.72, 6.98, 11.16], "O56": [10.16, 5.57, 1.59], "O57": [7.99, 1.14, 0.3], "O58": [3.09, 0.8, 3.71], "O59": [7.5, 2.82, 2.52], "O60": [0.53, 1.07, 5.44], "O61": [8.24, 5.35, 3.58], "O62": [7.25, 9.03, 10.39], "O63": [5.06, 3.07, 3.88], "O64": [3.33, 8.65, 7.23], "O65": [7.87, 9.23, 5.02], "O66": [10.68, -0.37, -0.19], "O67": [5.18, 7.85, 2.11], "O68": [5.91, 7.12, 8.54], "O69": [3.61, 5.64, 7.52], "O70": [5.64, 2.48, 7.24], "O71": [10.62, 9.77, 4.23], "O72": [2.04, 9.85, 10.88], "O73": [10.64, 8.9, 6.71], "O74": [8.71, 4.79, 7.34], "O75": [5.92, 7.94, 6.22], "Ta76": [8.67, 10.23, 11.2], "Ta77": [4.54, 1.67, 2.87], "Ta78": [6.48, 2.0, 10.72], "Ta79": [6.83, 4.14, 3.71], "Ta80": [2.9, 3.38, -0.1], "Ta81": [3.0, 8.69, 5.35], "Ta82": [2.57, 3.99, 7.44], "Ta83": [1.21, 0.3, 10.06], "Ta84": [7.77, 7.99, 8.67], "Ta85": [10.18, 5.46, 3.55], "Ta86": [0.65, 6.26, 0.85], "Ta87": [8.11, 0.46, 7.83], "Ta88": [3.06, 9.19, 9.05], "Ta89": [5.53, 8.94, 0.55], "Ta90": [11.35, 10.69, 7.07], "Ta91": [5.21, 6.3, 6.72], "Ta92": [6.24, 5.57, 9.9], "Ta93": [4.51, 6.12, 1.58], "Ta94": [7.18, 3.6, 6.96], "Ta95": [10.26, 9.18, 2.29], "Ta96": [4.57, 1.22, 8.19], "Ta97": [10.3, 2.02, 4.45], "Ta98": [10.47, 4.8, 6.7], "Ta99": [0.14, 7.77, 8.89], "Ta100": [9.44, 8.26, 5.37], "Ta101": [1.36, 0.01, 3.9], "Ta102": [2.2, 5.79, 4.43], "Ta103": [6.16, 9.85, 5.91], "Ta104": [2.3, 9.15, 1.49], "Ga105": [7.61, 0.88, 2.38]}}, "gap_in_hse06_ev": 4.89, "gap_in_r2scan_ev": 3.77, "levels": [{"charges": "0/−1", "above_valence_edge_in_hse06_ev": 2.36, "below_conduction_edge_in_hse06_ev": 2.53, "above_valence_edge_in_r2scan_ev": 1.54, "notes_on_hse06": ["Here a carrier lies mainly on the film's atoms beyond the defect's first neighbours at charge 0, in a trap that the film has anyway or that the defect made."]}, {"charges": "−1/−2", "above_valence_edge_in_hse06_ev": 1.28, "below_conduction_edge_in_hse06_ev": 3.61, "above_valence_edge_in_r2scan_ev": 0.49, "notes_on_hse06": ["Here the spin changes on the atoms beside the Ga, and hardly on the Ga itself."]}, {"charges": "−2/−3", "above_valence_edge_in_hse06_ev": 4.66, "below_conduction_edge_in_hse06_ev": 0.23, "above_valence_edge_in_r2scan_ev": 3.84, "notes_on_hse06": ["Here a carrier lies mainly on the film's atoms beyond the defect's first neighbours at charge −3, in a trap that the film has anyway or that the defect made."]}, {"charges": "−3/−4", "above_valence_edge_in_hse06_ev": 4.74, "below_conduction_edge_in_hse06_ev": 0.15, "above_valence_edge_in_r2scan_ev": 3.92, "notes_on_hse06": ["Here a carrier lies mainly on the film's atoms beyond the defect's first neighbours at charge −3 and −4, in a trap that the film has anyway or that the defect made."]}, {"charges": "0/−2", "above_valence_edge_in_hse06_ev": 1.82, "below_conduction_edge_in_hse06_ev": 3.07, "above_valence_edge_in_r2scan_ev": 1.01, "notes_on_hse06": ["Here a carrier lies mainly on the film's atoms beyond the defect's first neighbours at charge 0, in a trap that the film has anyway or that the defect made."]}], "vertical_levels": [{"from_charge": "−1", "to_charge": "−2", "above_valence_edge_in_hse06_ev": 3.03, "below_conduction_edge_in_hse06_ev": 1.86}], "states_in_hse06": [{"charge": "0", "unpaired_electrons": 0, "carriers": "some trapped elsewhere in the film", "lowest_of_the_charges_tried_at_fermi_levels": "below 1.82 eV", "formation_energy_in_r2scan_ev": 7.04, "bonds_of_the_added_Ga": "O at 1.84, O at 1.87, O at 1.88, O at 1.89 Å", "new_bonds_between_anions": ["O14–O57 at 1.42 Å"], "trapped_pairs": [{"what": "two holes, in a new bond", "mainly_on": [{"atom": "O14", "from_the_added_atom_angstrom": 4.5, "bonds": "O at 1.42, Ta at 2.08, Ta at 2.14 Å"}, {"atom": "O57", "from_the_added_atom_angstrom": 3.3, "bonds": "O at 1.42, Ta at 2.12, Ta at 2.17 Å"}]}], "other_minima": [{"uncorrected_energy_over_this_in_hse06_ev": 0.99, "unpaired_electrons": 0, "carriers": "on or beside the defect"}], "unpaired_electrons_tried_in_either_method": [0, 2], "starts": {"HSE06": 4, "r²SCAN": 21}, "largest_force_ev_per_angstrom": 0.018, "relaxed_positions_of_atoms_that_moved_over_0.15_angstrom": {"O1": [6.26, 0.15, 3.57], "O3": [4.19, 4.73, 0.22], "O4": [6.15, 5.4, 6.05], "O6": [4.42, 9.51, 4.5], "O9": [0.74, 4.38, 7.54], "O11": [3.52, 2.34, 1.51], "O12": [9.53, 8.59, 9.36], "O14": [8.57, 11.35, 9.71], "O15": [4.56, 8.92, 10.1], "O17": [3.19, -0.01, 8.88], "O18": [5.74, 1.25, 0.98], "O20": [6.06, 4.54, 8.5], "O21": [6.2, 0.8, 8.97], "O22": [9.72, 0.18, 7.24], "O28": [6.97, 9.95, 12.43], "O29": [2.64, 3.97, 9.41], "O30": [-0.28, 6.68, 7.63], "O31": [7.95, 2.43, 8.05], "O32": [9.19, 8.46, 0.9], "O34": [7.4, 3.3, 5.15], "O35": [7.26, 9.76, 7.97], "O37": [0.73, 1.64, 3.21], "O39": [9.14, 1.03, 4.27], "O41": [5.94, 4.97, 2.3], "O42": [2.21, 9.15, 3.43], "O43": [8.42, 7.67, 6.87], "O48": [8.12, 6.3, 9.7], "O49": [4.72, 10.97, 6.64], "O51": [6.95, 3.75, 10.84], "O53": [1.52, 4.55, 0.64], "O55": [5.73, 6.79, 11.17], "O57": [7.94, 0.88, -0.38], "O58": [3.21, 0.63, 3.62], "O59": [7.74, 2.4, 2.39], "O61": [8.25, 5.23, 3.44], "O62": [7.21, 8.87, 10.38], "O63": [5.26, 2.78, 3.59], "O65": [7.88, 9.32, 4.83], "O68": [6.05, 7.07, 8.48], "O70": [5.51, 2.56, 7.04], "O73": [10.59, 9.02, 6.59], "O75": [5.86, 8.35, 6.16], "Ta76": [8.61, 9.94, 11.24], "Ta77": [4.65, 1.37, 2.65], "Ta78": [6.31, 1.99, 10.57], "Ta79": [7.04, 3.77, 3.37], "Ta87": [7.95, 0.54, 7.75], "Ta89": [5.53, 8.79, 0.57], "Ta91": [5.08, 6.68, 6.74], "Ta92": [6.55, 5.48, 10.01], "Ta93": [4.54, 5.96, 1.66], "Ta94": [7.02, 3.76, 6.97], "Ta96": [4.5, 1.19, 7.89], "Ta97": [10.51, 2.16, 4.53], "Ta103": [6.06, 10.06, 5.32], "Ga105": [7.95, 0.61, 2.93]}}, {"charge": "−1", "unpaired_electrons": 1, "carriers": "on or beside the defect", "formation_energy_in_r2scan_ev": 8.57, "correction_included_in_hse06_ev": 0.18, "bonds_of_the_added_Ga": "O at 1.88, O at 1.89, O at 1.92, O at 1.95, O at 2.07 Å", "atoms_with_most_spin": [{"atom": "O1", "spin": 0.91, "from_the_added_atom_angstrom": 1.9, "bonds": "Ga at 1.95, Ta at 2.19 Å"}], "other_minima": [{"uncorrected_energy_over_this_in_hse06_ev": 0.49, "unpaired_electrons": 1}], "unpaired_electrons_tried_in_either_method": [1], "starts": {"HSE06": 3, "r²SCAN": 10}, "largest_force_ev_per_angstrom": 0.017, "relaxed_positions_of_atoms_that_moved_over_0.15_angstrom": {"O1": [6.26, 0.55, 3.24], "O11": [3.4, 2.8, 1.65], "O18": [5.38, 1.37, 1.05], "O29": [2.62, 4.06, 9.34], "O37": [0.66, 1.59, 3.15], "O39": [9.01, 1.15, 4.03], "O58": [3.16, 0.72, 3.6], "Ta77": [4.48, 1.72, 2.73], "Ta97": [10.45, 2.13, 4.44], "Ga105": [7.98, 1.02, 2.47]}}, {"charge": "−2", "unpaired_electrons": 0, "lowest_of_the_charges_tried_at_fermi_levels": "above 1.82 eV and below 4.66 eV", "formation_energy_in_r2scan_ev": 9.06, "correction_included_in_hse06_ev": 0.47, "bonds_of_the_added_Ga": "O at 1.83, O at 1.85, O at 1.89, O at 1.92 Å", "unpaired_electrons_tried_in_either_method": [0], "starts": {"HSE06": 2, "r²SCAN": 9}, "largest_force_ev_per_angstrom": 0.021, "relaxed_positions_of_atoms_that_moved_over_0.15_angstrom": {"O18": [5.5, 1.41, 1.06], "O28": [6.88, 10.09, 12.38], "O29": [2.67, 4.06, 9.39], "O37": [0.68, 1.62, 3.18], "O39": [9.09, 1.09, 4.24], "O57": [7.95, 1.14, 0.11], "Ta77": [4.67, 1.58, 2.83], "Ta79": [6.89, 3.99, 3.61], "Ta97": [10.5, 2.15, 4.5], "Ga105": [7.87, 0.84, 2.87]}}, {"charge": "−3", "unpaired_electrons": 1, "carriers": "some trapped elsewhere in the film", "lowest_of_the_charges_tried_at_fermi_levels": "above 4.66 eV and below 4.74 eV", "formation_energy_in_r2scan_ev": 12.9, "correction_included_in_hse06_ev": 0.82, "bonds_of_the_added_Ga": "O at 1.83, O at 1.84, O at 1.90, O at 1.92 Å", "atoms_with_most_spin": [{"atom": "Ta98", "spin": 0.34, "from_the_added_atom_angstrom": 6.1, "bonds": "O at 1.89, O at 1.96, O at 1.99, O at 2.02, O at 2.03, O at 2.08 Å"}, {"atom": "Ta85", "spin": 0.26, "from_the_added_atom_angstrom": 5.2, "bonds": "O at 1.93, O at 1.94, O at 2.01, O at 2.02, O at 2.08, O at 2.11, O at 2.39 Å"}], "other_minima": [{"uncorrected_energy_over_this_in_hse06_ev": 0.12, "unpaired_electrons": 1}], "unpaired_electrons_tried_in_either_method": [1], "starts": {"HSE06": 2, "r²SCAN": 12}, "largest_force_ev_per_angstrom": 0.039, "relaxed_positions_of_atoms_that_moved_over_0.15_angstrom": {"O18": [5.5, 1.42, 1.04], "O23": [9.94, 6.47, 5.4], "O28": [6.88, 10.09, 12.38], "O37": [0.67, 1.58, 3.18], "O39": [9.06, 1.05, 4.24], "O57": [7.94, 1.14, 0.1], "O59": [7.61, 2.72, 2.48], "Ta77": [4.66, 1.6, 2.81], "Ta79": [6.92, 4.0, 3.57], "Ta97": [10.48, 2.1, 4.53], "Ga105": [7.87, 0.85, 2.85]}}, {"charge": "−4", "unpaired_electrons": 0, "carriers": "some trapped elsewhere in the film", "lowest_of_the_charges_tried_at_fermi_levels": "above 4.74 eV", "formation_energy_in_r2scan_ev": 16.82, "correction_included_in_hse06_ev": 1.32, "bonds_of_the_added_Ga": "O at 1.83, O at 1.84, O at 1.90, O at 1.91 Å", "trapped_pairs": [{"what": "a pair of electrons", "mainly_on": [{"atom": "Ta98", "share": 0.24, "from_the_added_atom_angstrom": 5.8, "bonds": "O at 1.89, O at 1.91, O at 2.04, O at 2.08, O at 2.09, O at 2.13 Å"}, {"atom": "Ta85", "share": 0.2, "from_the_added_atom_angstrom": 4.9, "bonds": "O at 1.89, O at 1.95, O at 2.04, O at 2.07, O at 2.08, O at 2.16, O at 2.70 Å"}]}], "other_minima": [{"uncorrected_energy_over_this_in_hse06_ev": 0.19, "unpaired_electrons": 2, "carriers": "some away from the defect"}], "unpaired_electrons_tried_in_either_method": [0, 2], "starts": {"HSE06": 2, "r²SCAN": 19}, "largest_force_ev_per_angstrom": 0.01, "relaxed_positions_of_atoms_that_moved_over_0.15_angstrom": {"O7": [8.96, 10.85, 2.09], "O9": [0.84, 4.28, 7.43], "O10": [9.55, 7.87, 3.39], "O18": [5.53, 1.44, 1.07], "O23": [10.05, 6.41, 5.36], "O24": [10.24, 2.85, 6.44], "O26": [0.6, 4.74, 4.85], "O27": [10.36, 3.49, 3.08], "O28": [6.83, 10.14, 12.34], "O32": [9.18, 8.77, 0.81], "O37": [0.77, 1.72, 3.29], "O39": [9.19, 1.25, 4.3], "O54": [2.96, 4.38, 5.56], "O57": [7.96, 1.2, 0.09], "O58": [3.22, 0.69, 3.62], "O66": [10.61, -0.19, -0.12], "Ta76": [8.52, 10.34, 11.26], "Ta77": [4.69, 1.59, 2.83], "Ta85": [10.21, 5.26, 3.68], "Ta97": [10.56, 2.38, 4.62], "Ta98": [10.37, 4.75, 6.57], "Ga105": [7.95, 0.95, 2.99]}}]}